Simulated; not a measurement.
{"formula": "Tl3ICl2", "space_group": "Immm", "property": "refractive index and optical absorption", "method": {"name": "r²SCAN+rVV10 by independent particles, moved to HSE06's gap, without excitons, local fields, phonons or spin–orbit coupling", "program": "dft", "known_error": "In our tests on 54 crystals with direct gaps over 1.2 eV, it missed the refractive index measured below the gap by 3% on average, while Abbe numbers were about a quarter too high, and absorption near the edge was often only half the measured."}, "notes": ["If p, d or f levels of Tl and I form a band edge, spin–orbit coupling mixes them, which can brighten a weak or forbidden transition, though not one that parity forbids, and can shrink the spread between polarisations.", "The onsets share the error of HSE06's gap. In our tests on ten halides of Tl or Pb, HSE06 without spin–orbit coupling missed the measured gap by 0.3 eV on average, either way.", "In our tests on five halides of Tl or Pb, HSE06's gap with the coupling was 0.4 to 1.0 eV narrower than the measured one.", "Coordinates of k are in the reciprocal axes of the conventional cell.", "The remaining notes are on the crystal's structure and ground state.", "Without spin–orbit coupling, the gap in r²SCAN+rVV10 of a halide of Tl or Pb is typically about 10% too narrow.", "With spin–orbit coupling a gap in r²SCAN+rVV10 is usually too narrow, so it needn't be nearer the real one than the gap without."], "caution": "Some of these results are doubtful; see the notes after them.", "structure": {"cell": {"a": 4.66, "b": 6.638, "c": 13.762}, "sites": [["Tl", "2a", 0, 0, 0], ["Tl", "4i", 0, 0, 0.3137], ["I", "2d", 0.5, 0, 0.5], ["Cl", "4j", 0.5, 0, 0.1609]], "relaxed_in": "r²SCAN+rVV10", "starting_structure": "a calculated one from the Alexandria database"}, "values": {"refractive_index_at_long_wavelengths": 2.21, "electronic_permittivity": 4.9, "refractive_index_at_589_nm": 2.35, "refractive_index_at_589_nm_by_polarisation": {"along a": 2.34, "along b": 2.36, "along c": 2.35}, "birefringence_at_long_wavelengths": 0.012, "birefringence_at_589_nm": 0.022, "abbe_number": null, "onset_of_direct_absorption_at_1_per_μm_eV": 2.71, "onset_above_band_gap_eV": 0.14, "onset_of_direct_absorption_at_10_per_μm_eV": 3.69, "direct_absorption_at_589_nm_per_μm": 0, "efficiency_of_an_ideal_solar_cell_0.5_μm_thick_by_direct_absorption_percent": 8.1}, "ground_state": {"method": "r²SCAN+rVV10", "program": "dft", "energy_above_hull_meV_per_atom": 52, "magnetic_order": "none"}, "notes_on_the_results": {"notes": ["Every transition is moved up by 0.43 eV, which makes the least direct gap 2.57 eV, as in HSE06. That is also its band gap.", "The transition across r²SCAN+rVV10's least direct gap, at the zone-boundary point k = (0.5, 0.5, 0), is weak: its Kane energy 2|p|²/m is 0.69 eV, as a mean over polarisations (1.0 along a, 1.0 along b and 0.00 along c). The first transition at that point whose mean Kane energy is 1 eV or more lies 1.61 eV higher.", "Some polarisation reaches 1 per μm at 2.68 eV, and at 2.78 eV all of them do, a spread of 0.10 eV. By axis, it is first reached at 2.78 eV along a, 2.68 eV along b and 2.72 eV along c.", "Up to 10 eV, the mean ε₂, smoothed by 0.1 eV, has a peak of 9.1 at 5.6 eV.", "The mean index rises by 0.1373 from 656 to 486 nm, for an Abbe number of 9.8, which doesn't count, since the crystal absorbs at or near those wavelengths.", "Sunlight (AM1.5G) offers 5.4 mA/cm² above the band gap of 2.57 eV, of which a film 500 nm thick on a mirror, with no reflection at its front, absorbs 3.9. With only the radiative loss of a perfect absorber with that gap, a film's efficiency would be 8.1%.", "Spin–orbit coupling, which is left out, narrows the least direct gap by 0.26 eV, and may move the onsets by as much."]}, "run_times": {"this_property": ["HSE06 single point with band energies (6 atoms, 48 k-points, bands at 4 k-points): 19 s on 16 vCPUs (Intel Xeon).", "r²SCAN+rVV10 single point with independent-particle optics (6 atoms, 72 k-points, 72 bands, k·p interpolation between the k-points): 42 s on 4 vCPUs (Intel Xeon).", "r²SCAN+rVV10 single point with independent-particle optics (6 atoms, 72 k-points, 1 k-point for the optics, 13 empty bands): 23 s on 4 vCPUs (Intel Xeon).", "Together these used 9.4 vCPU-minutes."]}}